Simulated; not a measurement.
{"material": "amorphous SiO₂/largely crystalline HfO₂ with an oxide layer of 75% Ti and 25% Dy", "family": "dipole layers between amorphous silica and largely crystalline hafnia", "design": {"dopant": "Dy", "codopant": "Ti", "share": 75}, "added_cations_1e14_per_cm2": {"Dy": 1.81, "Ti": 5.44}, "method": "Learned potentials made this structure. NEP89 quenched the two films, and PET-MAD relaxed them, and then, with every mass set to 25 u, melted the middle of the stack at 5000 K, held it at 3200 K for 4.5 ps, cooled it to 1400 K in 9 ps and then to 100 K, and relaxed it. r²SCAN in our DFT code at 500 eV (PAW, Γ point, dipole correction) then relaxed it for up to 12 steps, towards 0.12 eV/Å. Atoms tagged 0 stayed where the potentials put them, and those tagged 2 moved as one body. The undoped stacks' and crystalline oxides' values were calculated beforehand in our DFT code, with the same PAW files. A threshold shift is the vacuum step of a blank, which is the same stack with a layer of HfO₂, less this stack's. The learned potential is poor for open 4f shells, so it melted Y in place of Dy, and only the DFT relaxation tells the two apart. There Dy is trivalent, with its 4f electrons held in the core, so their levels are left out of the gap.", "check_against_measurements": "This method missed its check: for six elements, differences between mean shifts were 0.32 V off, where 0.25 was allowed and predicting no change gives 0.44. That supports a large change's direction, and not its size. The other quantities are unchecked. Measured with Dy alone, in other stacks: about −0.25 V from a 1 nm cap, of which an unknown share reached the interface (Van Elshocht et al., Journal of Vacuum Science and Technology B 27, 209, 2009). Measured with Ti alone, in other stacks: about +0.25 V for 1 nm of its oxide (Maeng et al., Applied Physics Letters 96, 082905, 2010).", "limits": "There is no silicon channel, gate metal or fixed charge, and the layer was put at the interface by hand. The potentials have no explicit long-range electrostatics. PET-MAD's energies favour large dipoles more than r²SCAN's do, so it probably exaggerates differences between layers. The slab's free faces can set its gap. The melt's height is fixed by an assumed volume for each oxide, which the added thickness mostly repeats.", "note": "This is one small glass. Its step scatters from glass to glass by 0.6 to 1.2 V, depending on the layer, so only the mean of many is a prediction. A state's shares are as our DFT code divides it among the atoms, and another division would give other shares.", "caution": "Some of these results are doubtful; see the notes after them.", "zero_of_the_shifts": "The blank only adds HfO₂ to HfO₂, which should shift nothing, yet its vacuum step lies 0.26 ± 0.05 V from that of the stack with no layer, for an unknown cause. So the zero of these shifts is unsure by about that much, and those from the blank were mostly more negative than the measured ones. This layer's mean shift is negative from the blank and positive from the stack with no layer, so the calculation doesn't show which way it moves a threshold.", "threshold_shift_of_all_cells_V": {"mean": -0.011, "standard_error": 0.064, "cells": 127, "mean_from_the_stack_with_no_layer": 0.257}, "r2SCAN": {"vacuum_step_hafnia_less_silica_eV": -1.024, "slab_gap_eV": 3.308, "highest_filled_state_shares": {"O": 0.95, "Si": 0.0, "Hf": 0.05, "Ti": 0.0, "Dy": 0.0}, "lowest_empty_state_shares": {"O": 0.19, "Si": 0.01, "Hf": 0.02, "Ti": 0.78, "Dy": 0.01}, "threshold_shift_V": -0.569, "largest_force_left_eV_per_angstrom": 0.072, "dopants": {"Dy": {"effective_coordination_number": 5.18, "oxygen_bond_angstrom": 2.23, "share_of_its_oxygens_on_Si": 0.3, "share_of_its_oxygens_on_Hf": 0.8}, "Ti": {"effective_coordination_number": 4.12, "oxygen_bond_angstrom": 1.832, "share_of_its_oxygens_on_Si": 0.48, "share_of_its_oxygens_on_Hf": 0.33}}, "Si_O_Si_bridges": 40, "oxygens_on_one_Si": 16, "O_O_bonds": 0}, "structure_from_the_learned_potentials": {"cell_angstrom": [10.5, 10.5, 29.0], "elements": "O O O Si O Si O Si O O O Si Si O Si O Si O O Si O O O Si Si O O O Si Si O Si O Si O Si O Si O Si O O Si O Si O O O O Si O O O O O O O O O O Si O Si O Si O O O O O Si O O O O O Hf O Hf Hf Hf Hf O O O O Hf O O Hf O O Hf O O Hf O O Hf O O O Hf O O O O Hf O Hf Hf O O O Hf O Hf O Hf O Hf O O Hf O O O O O O O O O O Hf Hf O Hf O Hf O O Hf O Ti Ti O O O O Dy O O O O Ti Ti O O O Dy Ti O O Ti O O", "tags": "00010110010111000001011011011100011010101001101101001010110000110101000111112111221121212222221222112111212122122211121211122221211211212212211211111111111111111111111", "positions_angstrom": [[5.747, 2.725, 7.647], [1.735, 3.892, 5.678], [0.318, 4.396, 7.824], [6.095, 3.219, 9.154], [6.294, 5.914, 7.507], [3.214, 4.012, 10.365], [0.107, 4.165, 10.387], [0.259, 4.372, 6.197], [9.318, 0.576, 5.416], [2.238, 2.689, 10.55], [5.131, 6.697, 5.411], [10.041, 9.196, 11.554], [0.799, 5.069, 9.214], [4.199, 9.982, 14.076], [8.843, 1.992, 6.076], [10.344, 5.91, 5.794], [7.461, 5.685, 8.609], [9.013, 8.357, 6.056], [1.593, 8.544, 7.78], [5.494, 8.31, 11.66], [6.5, 4.325, 5.456], [5.301, 8.578, 10.068], [10.423, 6.842, 15.223], [5.953, 2.95, 6.058], [1.296, 8.123, 9.308], [7.74, 6.275, 10.114], [3.918, 0.04, 8.643], [0.58, 6.67, 9.376], [0.58, 2.639, 10.796], [4.073, 8.887, 9.034], [9.634, 3.344, 5.587], [9.035, 6.769, 6.258], [1.346, 0.962, 8.449], [4.158, 1.07, 13.967], [5.076, 1.634, 15.209], [6.416, 5.857, 5.877], [0.325, 9.108, 10.138], [2.049, 9.017, 6.298], [6.335, 2.187, 10.386], [10.226, 0.905, 8.479], [6.566, 7.047, 12.085], [4.352, 7.884, 7.75], [3.193, 3.701, 6.406], [2.561, 1.433, 13.991], [8.159, 6.583, 11.671], [0.735, 9.336, 5.44], [2.798, 8.327, 9.899], [5.811, 4.173, 16.127], [9.304, 1.963, 7.645], [6.073, 2.494, 11.993], [8.743, 6.346, 7.831], [9.842, 10.011, 7.753], [9.18, 4.446, 16.01], [4.4, 3.028, 5.493], [9.26, 7.776, 11.785], [3.531, 5.275, 6.887], [4.709, 3.934, 9.689], [4.731, 1.766, 12.577], [7.236, 1.981, 5.741], [2.794, 10.474, 6.405], [9.833, 9.723, 6.153], [7.792, 6.409, 5.303], [0.333, 8.046, 16.225], [8.826, 10.252, 11.478], [3.943, 6.858, 6.513], [10.15, 1.55, 9.99], [7.516, 4.09, 8.926], [0.568, 9.758, 12.699], [2.828, 7.73, 5.7], [3.059, 2.506, 7.528], [2.815, 0.906, 7.758], [7.326, 1.807, 12.739], [0.346, 7.788, 17.9], [3.979, 2.762, 18.12], [3.854, 5.25, 18.043], [7.513, 6.428, 15.043], [0.463, 5.61, 23.267], [3.397, 4.771, 11.79], [9.49, 3.968, 17.976], [0.494, 1.34, 19.583], [2.214, 8.274, 22.162], [7.461, 5.611, 23.267], [7.988, 9.981, 14.382], [0.511, 10.398, 18.137], [7.463, 6.863, 21.683], [5.872, 0.313, 19.451], [9.212, 8.274, 22.165], [5.756, 2.772, 20.039], [7.46, 4.139, 21.879], [5.709, 3.023, 22.169], [0.461, 9.389, 21.879], [9.21, 4.463, 23.694], [7.463, 0.358, 23.273], [7.46, 1.612, 21.691], [3.8, 0.01, 17.884], [0.462, 0.358, 23.273], [5.716, 9.711, 23.694], [2.212, 4.461, 23.697], [2.263, 4.002, 18.504], [2.281, 0.23, 19.875], [7.464, 9.392, 21.876], [2.062, 8.002, 19.988], [7.354, 6.745, 19.531], [7.252, 2.892, 17.916], [5.707, 1.655, 23.645], [9.149, 0.25, 19.867], [2.21, 6.903, 23.635], [0.417, 6.539, 19.562], [5.712, 6.906, 23.637], [3.96, 5.61, 23.265], [5.565, 4.148, 18.441], [3.958, 4.137, 21.877], [9.21, 9.71, 23.697], [9.213, 1.653, 23.645], [4.899, 5.61, 12.709], [9.3, 7.949, 20.044], [2.257, 9.319, 18.348], [2.209, 1.651, 23.648], [9.239, 9.318, 18.413], [5.709, 4.465, 23.691], [4.045, 1.296, 19.517], [5.647, 7.995, 19.984], [3.752, 7.925, 18.099], [2.21, 3.02, 22.172], [0.461, 6.862, 21.682], [3.962, 6.863, 21.682], [2.214, 9.708, 23.692], [5.671, 5.464, 19.957], [9.214, 6.904, 23.639], [8.015, 0.327, 17.521], [2.173, 5.449, 19.944], [0.462, 1.61, 21.69], [2.196, 2.739, 20.06], [7.948, 2.016, 15.379], [9.21, 3.023, 22.171], [3.917, 6.641, 19.602], [3.959, 1.612, 21.69], [5.714, 8.274, 22.163], [9.032, 5.488, 19.279], [3.964, 0.358, 23.272], [3.966, 9.39, 21.878], [9.232, 2.799, 19.847], [7.514, 1.484, 19.493], [0.462, 4.138, 21.88], [9.079, 5.663, 14.692], [8.826, 0.376, 15.698], [4.567, 5.954, 14.592], [5.424, 7.918, 16.052], [6.644, 5.856, 17.729], [6.112, 9.656, 12.224], [3.678, 8.127, 14.756], [0.648, 5.168, 17.97], [7.581, 8.205, 18.168], [0.347, 2.257, 12.353], [9.627, 9.141, 16.275], [0.892, 0.947, 13.5], [6.01, 6.188, 15.984], [8.692, 5.536, 12.79], [10.399, 0.974, 14.983], [2.403, 4.959, 9.342], [5.598, 9.152, 17.965], [7.578, 0.046, 12.728], [6.069, 4.068, 12.342], [1.847, 8.589, 16.029], [6.423, 2.502, 16.07], [4.245, 7.625, 12.439], [0.593, 2.679, 18.008]]}, "structure_after_r2SCAN": {"cell_angstrom": [10.5, 10.5, 29.0], "elements": "O O O Si O Si O Si O O O Si Si O Si O Si O O Si O O O Si Si O O O Si Si O Si O Si O Si O Si O Si O O Si O Si O O O O Si O O O O O O O O O O Si O Si O Si O O O O O Si O O O O O Hf O Hf Hf Hf Hf O O O O Hf O O Hf O O Hf O O Hf O O Hf O O O Hf O O O O Hf O Hf Hf O O O Hf O Hf O Hf O Hf O O Hf O O O O O O O O O O Hf Hf O Hf O Hf O O Hf O Ti Ti O O O O Dy O O O O Ti Ti O O O Dy Ti O O Ti O O", "tags": "00010110010111000001011011011100011010101001101101001010110000110101000111112111221121212222221222112111212122122211121211122221211211212212211211111111111111111111111", "positions_angstrom": [[5.747, 2.725, 7.647], [1.735, 3.892, 5.678], [0.318, 4.396, 7.824], [6.062, 3.273, 9.135], [6.294, 5.914, 7.507], [3.208, 4.102, 10.284], [0.134, 4.215, 10.39], [0.259, 4.372, 6.197], [9.318, 0.576, 5.416], [2.273, 2.751, 10.476], [5.131, 6.697, 5.411], [10.024, 9.267, 11.519], [0.785, 5.11, 9.195], [4.026, 10.068, 13.946], [8.843, 1.992, 6.076], [10.344, 5.91, 5.794], [7.461, 5.685, 8.609], [9.013, 8.357, 6.056], [1.593, 8.544, 7.78], [5.473, 8.458, 11.611], [6.5, 4.325, 5.456], [5.332, 8.624, 10.004], [10.232, 7.016, 15.014], [5.953, 2.95, 6.058], [1.309, 8.135, 9.312], [7.669, 6.339, 10.078], [3.918, 0.04, 8.643], [0.547, 6.705, 9.372], [0.62, 2.684, 10.758], [4.077, 8.897, 9.014], [9.634, 3.344, 5.587], [9.035, 6.769, 6.258], [1.346, 0.962, 8.449], [4.112, 1.158, 13.985], [5.061, 1.558, 15.266], [6.416, 5.857, 5.877], [0.38, 9.148, 10.147], [2.049, 9.017, 6.298], [6.183, 2.239, 10.369], [10.226, 0.905, 8.479], [6.545, 7.22, 12.037], [4.352, 7.884, 7.75], [3.193, 3.701, 6.406], [2.543, 1.623, 14.049], [8.1, 6.695, 11.608], [0.735, 9.336, 5.44], [2.82, 8.307, 9.885], [5.623, 4.272, 15.895], [9.304, 1.963, 7.645], [6.04, 2.65, 11.973], [8.743, 6.346, 7.831], [9.842, 10.011, 7.753], [8.886, 4.642, 15.843], [4.4, 3.028, 5.493], [9.238, 7.847, 11.747], [3.531, 5.275, 6.887], [4.704, 4.075, 9.605], [4.754, 1.927, 12.668], [7.236, 1.981, 5.741], [2.794, 10.474, 6.405], [9.833, 9.723, 6.153], [7.792, 6.409, 5.303], [0.089, 8.259, 15.98], [8.806, 10.293, 11.273], [3.943, 6.858, 6.513], [10.176, 1.6, 9.969], [7.516, 4.09, 8.926], [0.498, 9.842, 12.698], [2.828, 7.73, 5.7], [3.059, 2.506, 7.528], [2.815, 0.906, 7.758], [7.393, 2.013, 12.569], [0.088, 8.006, 17.646], [3.673, 2.987, 17.873], [3.587, 5.477, 17.76], [7.292, 6.619, 14.777], [0.152, 5.831, 22.998], [3.341, 4.886, 11.698], [9.179, 4.196, 17.814], [0.194, 1.556, 19.325], [1.903, 8.495, 21.894], [7.15, 5.832, 22.998], [7.935, 10.214, 14.117], [0.202, 10.62, 17.876], [7.152, 7.084, 21.415], [5.58, 0.548, 19.169], [8.901, 8.495, 21.896], [5.446, 2.992, 19.776], [7.149, 4.36, 21.611], [5.398, 3.244, 21.9], [0.15, 9.61, 21.611], [8.899, 4.684, 23.426], [7.152, 0.579, 23.004], [7.149, 1.833, 21.423], [3.495, 0.243, 17.642], [0.151, 0.578, 23.005], [5.406, 9.932, 23.426], [1.901, 4.682, 23.428], [1.964, 4.233, 18.235], [1.97, 0.452, 19.621], [7.154, 9.612, 21.607], [1.778, 8.227, 19.72], [7.062, 6.963, 19.275], [7.051, 3.121, 17.735], [5.396, 1.876, 23.377], [8.838, 0.454, 19.597], [1.899, 7.124, 23.366], [0.136, 6.762, 19.314], [5.401, 7.127, 23.368], [3.65, 5.831, 22.996], [5.264, 4.343, 18.191], [3.647, 4.358, 21.608], [8.899, 9.93, 23.429], [8.902, 1.874, 23.377], [4.819, 5.763, 12.596], [9.011, 8.183, 19.773], [1.958, 9.554, 18.09], [1.898, 1.872, 23.379], [8.94, 9.516, 18.151], [5.398, 4.686, 23.422], [3.731, 1.524, 19.255], [5.34, 8.227, 19.69], [3.452, 8.157, 17.791], [1.899, 3.241, 21.903], [0.15, 7.083, 21.413], [3.651, 7.084, 21.413], [1.903, 9.929, 23.424], [5.368, 5.695, 19.672], [8.903, 7.125, 23.37], [7.742, 0.556, 17.216], [1.901, 5.672, 19.668], [0.151, 1.831, 21.421], [1.889, 2.961, 19.786], [7.878, 2.264, 15.132], [8.899, 3.243, 21.902], [3.621, 6.879, 19.317], [3.648, 1.832, 21.421], [5.404, 8.495, 21.894], [8.755, 5.718, 19.11], [3.653, 0.579, 23.004], [3.655, 9.611, 21.61], [8.937, 3.012, 19.639], [7.222, 1.685, 19.284], [0.151, 4.358, 21.611], [8.881, 5.834, 14.531], [8.688, 0.611, 15.488], [4.358, 6.051, 14.443], [5.216, 8.032, 15.851], [6.482, 5.973, 17.491], [6.01, 9.86, 12.114], [3.448, 8.215, 14.617], [0.336, 5.392, 17.743], [7.282, 8.413, 17.901], [0.405, 2.296, 12.312], [9.359, 9.316, 16.024], [0.91, 1.029, 13.508], [5.831, 6.327, 15.777], [8.594, 5.581, 12.665], [10.347, 1.16, 14.917], [2.391, 5.032, 9.262], [5.306, 9.396, 17.69], [7.543, 0.234, 12.472], [6.023, 4.236, 12.244], [1.583, 8.842, 15.769], [6.371, 2.645, 15.934], [4.203, 7.767, 12.348], [0.267, 2.902, 17.77]]}, "notes_on_the_results": {"known_limit": "Where our DFT code holds a lanthanide's 4f shell in the core, it uses pslibrary's PAW files with an added f projector. That projector was set by agreement with VASP, so a repeat in VASP isn't wholly independent. "}, "run_times": ["melt and quench of 2 cells with the learned potential PET-MAD, 64 runs (167 atoms): 2,048 to 5,146 s each on 4 vCPUs (AMD EPYC, Intel Xeon).", "r²SCAN relaxation in our DFT code, 127 runs (167 atoms): 100 to 1,174 s each on 16 vCPUs (AMD EPYC, Intel Xeon).", "HSE06 single point in our DFT code, 4 runs (167 atoms): 507 to 1,115 s each on 16 vCPUs (AMD EPYC, Intel Xeon)."]}